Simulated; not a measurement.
{"formula": "Ba2Cu2P2Te2O13", "space_group": "C2/c", "property": "Bader charges", "method": {"name": "r²SCAN+U (U = 3 eV on Cu), with Bader's analysis of the density", "program": "our DFT code", "known_error": "In our tests on over 100 crystals, our DFT code's and VASP's mean charges of an element differed by 0.01 e in the median, and by about 0.3 e at most, in perchlorates, where our DFT code's match a calculation with all the electrons."}, "notes": ["Sites are numbered by element in the order of the structure's list, and are given only where an element's atoms differ by 0.05 e or more.", "A Bader charge is not an oxidation state: in a salt it's usually smaller, and in an alloy it also counts how the atoms share the space.", "Our own script averages the atoms' charges, and gives any maximum of the density on a bond between two like atoms of a non-metal or metalloid to those atoms.", "The values leave out spin–orbit coupling.", "The remaining notes are on the crystal's structure and ground state.", "In our tests on ten oxides and oxychlorides of divalent Cu, the gap in r²SCAN with a U missed measured ones by 0.4 eV on average, and was from 1.0 too narrow to 0.4 too wide.", "r²SCAN+U can choose the wrong magnetic order, or give one to a crystal that really has none."], "structure": {"cell": {"a": 17.677, "b": 7.352, "c": 9.201, "beta": 100.07}, "sites": [["Ba", "8f", 0.1438, 0.1304, 0.6072], ["Cu", "4c", 0.25, 0.25, 0], ["Cu", "4e", 0, 0.1919, 0.25], ["P", "8f", 0.1638, 0.334, 0.268], ["Te", "8f", 0.0587, 0.3453, 0.9291], ["O", "4e", 0, 0.7834, 0.25], ["O", "8f", -0.0001, 0.207, 0.4604], ["O", "8f", 0.1112, 0.1692, 0.2891], ["O", "8f", 0.1154, 0.4719, 0.163], ["O", "8f", 0.1411, 0.1866, 0.9297], ["O", "8f", 0.1966, 0.4157, 0.4177], ["O", "8f", 0.2315, 0.2585, 0.1996]], "relaxed_in": "r²SCAN+U (U = 3 eV on Cu)", "starting_structure": "a measured one from the Crystallography Open Database"}, "values": {"mean_charges_e": {"Ba": 1.69, "Cu": 1.27, "P": 3.85, "Te": 2.34, "O": -1.41}, "charges_of_unlike_sites_e": {"O1": -1.26, "O2": -1.23, "O3": -1.5, "O4": -1.52, "O5": -1.22, "O6": -1.56, "O7": -1.51}, "mean_basin_volumes_Å3": {"Ba": 23.6, "Cu": 10.7, "P": 2.8, "Te": 16.4, "O": 14.4}}, "ground_state": {"method": "r²SCAN+U", "program": "our DFT code", "energy_above_hull_meV_per_atom": 0, "magnetic_order": "ferrimagnetic"}, "notes_on_the_results": {"notes": ["The remaining notes are on the crystal's structure and ground state.", "Its opposed Cu moments are equal, as in an antiferromagnet, and it counts as ferrimagnetic only because no symmetry relates their sites."]}, "run_times": {"this_property": ["Our DFT code, r²SCAN+U single point with Bader charges (42 atoms, 64 k-points, spin-polarised): 92 s on 16 vCPUs (AMD EPYC)."]}}